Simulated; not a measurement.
{"material": "amorphous SiO₂/largely crystalline HfO₂ with an oxide layer of 75% Li and 25% Mo", "family": "dipole layers between amorphous silica and largely crystalline hafnia", "design": {"dopant": "Mo", "codopant": "Li", "share": 75}, "added_cations_1e14_per_cm2": {"Li": 5.44, "Mo": 1.81}, "method": "Learned potentials made this structure. NEP89 quenched the two films, and PET-MAD relaxed them, and then, with every mass set to 25 u, melted the middle of the stack at 5000 K, held it at 3200 K for 4.5 ps, cooled it to 1400 K in 9 ps and then to 100 K, and relaxed it. r²SCAN at 500 eV (PAW, Γ point, dipole correction) then relaxed it for up to 12 steps, towards 0.12 eV/Å. Atoms tagged 0 stayed where the potentials put them, and those tagged 2 moved as one body. The undoped stacks' and crystalline oxides' values were calculated beforehand in the DFT code, with the same PAW files. A threshold shift is the vacuum step of a blank, which is the same stack with a layer of HfO₂, less this stack's.", "check_against_measurements": "This method missed its check: for six elements, differences between mean shifts were 0.32 V off, where 0.25 was allowed and predicting no change gives 0.44. That supports a large change's direction, and not its size. The other quantities are unchecked. No measured shift was compared for Li. No measured shift was compared for Mo.", "limits": "There is no silicon channel, gate metal or fixed charge, and the layer was put at the interface by hand. The potentials have no explicit long-range electrostatics. PET-MAD's energies favour large dipoles more than r²SCAN's do, so it probably exaggerates differences between layers. The slab's free faces can set its gap. The melt's height is fixed by an assumed volume for each oxide, which the added thickness mostly repeats.", "note": "This is one small glass. Its step scatters from glass to glass by 0.6 to 1.2 V, depending on the layer, so only the mean of many is a prediction. A state's shares are as the DFT code divides it among the atoms, and another division would give other shares.", "zero_of_the_shifts": "The blank only adds HfO₂ to HfO₂, which should shift nothing, yet its vacuum step lies 0.26 ± 0.05 V from that of the stack with no layer, for an unknown cause. So the zero of these shifts is unsure by about that much, and those from the blank were mostly more negative than the measured ones.", "threshold_shift_of_all_cells_V": {"mean": -0.818, "standard_error": 0.082, "cells": 128, "mean_from_the_stack_with_no_layer": -0.553}, "r2SCAN": {"vacuum_step_hafnia_less_silica_eV": -0.573, "slab_gap_eV": 2.884, "highest_filled_state_shares": {"Si": 0.0, "O": 0.95, "Hf": 0.04, "Li": 0.0, "Mo": 0.0}, "lowest_empty_state_shares": {"Si": 0.01, "O": 0.38, "Hf": 0.02, "Li": 0.01, "Mo": 0.59}, "threshold_shift_V": -1.359, "largest_force_left_eV_per_angstrom": 0.114, "dopants": {"Li": {"effective_coordination_number": 3.15, "oxygen_bond_angstrom": 1.939, "share_of_its_oxygens_on_Si": 0.24, "share_of_its_oxygens_on_Hf": 0.65}, "Mo": {"effective_coordination_number": 4.04, "oxygen_bond_angstrom": 1.81, "share_of_its_oxygens_on_Si": 0.11, "share_of_its_oxygens_on_Hf": 0.56}}, "Si_O_Si_bridges": 46, "oxygens_on_one_Si": 4, "O_O_bonds": 0}, "structure_from_the_learned_potentials": {"cell_angstrom": [10.5, 10.5, 28.0], "elements": "Si O O O O Si Si O O O Si O Si O O Si Si O Si Si O O O O O O O Si O O Si O O O O O O O Si O Si Si O O Si O Si O O O O Si O O O O Si O O O Si O O Si O O Si O O Si Si Si O Hf Hf O O O O O O O O Hf O Hf O O O O O Hf O Hf O Hf O O O O O Hf Hf O O Hf Hf O O O O O Hf Hf O O O O Hf Hf O O O O Hf Hf O O O O Hf Hf O O Hf Hf O Hf Hf O O O Hf O O Li Li O O Li Mo O Li Mo O Li O O O O Li", "tags": "00000101101101110010101010110010110000110110010101101101111000011010010022122212111111222121212112212111221211122211112212211211122222211221221111111111111111111", "positions_angstrom": [[2.89, 8.423, 5.621], [7.888, 6.806, 5.969], [8.286, 2.009, 6.948], [9.665, 8.575, 5.473], [4.387, 8.602, 5.046], [9.022, 2.843, 11.314], [6.776, 9.222, 8.502], [4.191, 3.539, 9.481], [1.028, 4.826, 12.904], [8.072, 8.752, 7.639], [0.066, 9.553, 11.973], [0.171, 5.531, 10.371], [1.938, 3.24, 6.688], [7.285, 0.076, 9.26], [8.69, 6.194, 13.007], [9.152, 5.406, 9.752], [1.843, 8.073, 8.162], [3.144, 2.26, 6.208], [8.265, 7.268, 11.918], [1.388, 6.0, 6.163], [5.932, 2.032, 10.385], [4.971, 0.527, 5.456], [1.521, 8.821, 12.185], [1.742, 9.541, 5.264], [8.612, 3.912, 10.159], [8.966, 5.626, 8.157], [8.296, 6.581, 10.447], [8.617, 4.749, 13.779], [0.643, 9.047, 7.621], [0.4, 2.81, 6.384], [0.555, 1.184, 9.882], [2.182, 4.626, 5.925], [4.146, 8.441, 11.533], [9.079, 3.55, 12.727], [7.006, 9.18, 5.211], [5.868, 2.868, 5.9], [1.496, 6.551, 7.694], [10.315, 5.756, 5.865], [2.596, 8.045, 11.233], [6.095, 8.331, 9.679], [8.16, 8.385, 6.044], [6.893, 0.782, 10.662], [8.164, 1.467, 11.374], [10.125, 0.452, 5.993], [8.85, 5.644, 6.534], [2.169, 1.531, 9.86], [0.329, 9.528, 6.083], [2.193, 8.325, 9.691], [4.987, 1.571, 7.96], [0.03, 2.317, 10.947], [2.443, 6.461, 11.445], [9.874, 1.693, 6.965], [0.203, 10.258, 10.515], [6.119, 10.202, 11.581], [2.157, 7.042, 5.186], [6.725, 7.764, 12.163], [5.73, 8.651, 11.241], [2.17, 3.902, 10.924], [9.322, 8.515, 11.948], [5.635, 9.435, 7.376], [4.702, 1.822, 6.367], [6.578, 3.609, 8.262], [3.113, 8.473, 7.238], [1.394, 5.248, 11.411], [10.265, 0.221, 13.081], [1.97, 3.516, 8.273], [2.664, 3.09, 9.636], [10.328, 1.296, 8.45], [8.047, 4.34, 6.07], [5.471, 2.705, 9.016], [7.188, 3.207, 6.792], [5.518, 9.542, 5.762], [3.454, 2.068, 21.127], [10.453, 0.597, 22.52], [1.199, 4.836, 14.893], [6.949, 2.067, 21.131], [5.198, 4.555, 22.896], [5.204, 6.996, 22.947], [5.107, 5.885, 18.714], [5.205, 9.804, 22.893], [10.386, 8.693, 17.362], [7.108, 8.788, 17.304], [7.178, 6.17, 17.189], [3.451, 9.769, 18.822], [1.551, 2.85, 15.447], [10.41, 4.839, 18.821], [10.45, 4.595, 20.94], [10.448, 7.319, 21.134], [10.458, 9.846, 20.935], [6.941, 0.967, 17.142], [1.706, 9.801, 22.891], [1.524, 7.446, 17.366], [3.451, 4.596, 20.941], [3.53, 4.753, 18.884], [10.451, 2.07, 21.133], [6.932, 4.873, 18.778], [1.694, 3.409, 19.263], [3.451, 7.316, 21.137], [8.699, 4.555, 22.895], [1.9, 5.933, 18.671], [6.956, 7.314, 21.128], [1.656, 2.246, 17.5], [8.663, 7.4, 17.759], [1.917, 6.454, 15.69], [1.705, 1.743, 22.943], [3.454, 0.597, 22.518], [5.232, 2.213, 17.43], [8.697, 6.999, 22.954], [8.712, 0.726, 18.944], [6.933, 3.489, 17.218], [8.664, 5.991, 19.244], [3.457, 9.841, 20.936], [6.952, 5.849, 22.524], [8.7, 3.185, 21.422], [5.248, 3.352, 19.244], [3.33, 4.252, 14.406], [3.165, 8.722, 17.144], [8.898, 1.752, 15.304], [6.95, 0.599, 22.522], [8.701, 8.435, 21.419], [1.146, 10.17, 15.243], [1.699, 4.551, 22.895], [8.705, 9.808, 22.887], [5.216, 8.726, 19.305], [8.697, 2.174, 17.504], [1.701, 8.432, 21.419], [3.305, 1.248, 16.428], [3.49, 3.53, 17.277], [10.277, 6.209, 17.329], [5.199, 1.748, 22.95], [5.2, 3.187, 21.422], [5.204, 8.433, 21.42], [1.695, 6.994, 22.949], [6.952, 9.845, 20.938], [10.447, 5.847, 22.525], [6.888, 10.074, 18.785], [1.66, 8.643, 19.306], [1.702, 3.185, 21.42], [3.448, 5.847, 22.527], [10.427, 3.44, 17.38], [8.699, 1.748, 22.949], [6.952, 4.592, 20.94], [10.474, 10.08, 18.796], [4.974, 0.654, 18.664], [5.236, 2.356, 15.261], [2.895, 9.977, 15.763], [7.103, 2.618, 14.751], [8.696, 8.73, 19.334], [3.053, 1.71, 13.382], [7.25, 9.992, 15.926], [10.03, 0.283, 14.99], [7.182, 4.373, 14.292], [1.521, 2.666, 12.364], [3.454, 2.55, 14.837], [8.669, 3.451, 19.214], [6.708, 4.974, 15.883], [1.834, 0.643, 18.751], [9.742, 4.844, 14.927], [8.932, 9.476, 15.183], [10.416, 0.921, 17.084], [5.632, 7.473, 17.806]]}, "structure_after_r2SCAN": {"cell_angstrom": [10.5, 10.5, 28.0], "elements": "Si O O O O Si Si O O O Si O Si O O Si Si O Si Si O O O O O O O Si O O Si O O O O O O O Si O Si Si O O Si O Si O O O O Si O O O O Si O O O Si O O Si O O Si O O Si Si Si O Hf Hf O O O O O O O O Hf O Hf O O O O O Hf O Hf O Hf O O O O O Hf Hf O O Hf Hf O O O O O Hf Hf O O O O Hf Hf O O O O Hf Hf O O O O Hf Hf O O Hf Hf O Hf Hf O O O Hf O O Li Li O O Li Mo O Li Mo O Li O O O O Li", "tags": "00000101101101110010101010110010110000110110010101101101111000011010010022122212111111222121212112212111221211122211112212211211122222211221221111111111111111111", "positions_angstrom": [[2.89, 8.423, 5.621], [7.888, 6.806, 5.969], [8.286, 2.009, 6.948], [9.665, 8.575, 5.473], [4.387, 8.602, 5.046], [9.022, 2.795, 11.304], [6.776, 9.222, 8.502], [4.181, 3.53, 9.473], [0.977, 4.742, 12.911], [8.072, 8.752, 7.639], [0.029, 9.482, 11.99], [0.174, 5.495, 10.364], [1.938, 3.24, 6.688], [7.27, 0.078, 9.244], [8.516, 6.106, 13.093], [9.157, 5.349, 9.75], [1.843, 8.073, 8.162], [3.144, 2.26, 6.208], [8.227, 7.174, 11.951], [1.388, 6.0, 6.163], [5.932, 2.03, 10.382], [4.971, 0.527, 5.456], [1.512, 8.796, 12.185], [1.742, 9.541, 5.264], [8.657, 3.83, 10.098], [8.966, 5.626, 8.157], [8.26, 6.462, 10.49], [8.488, 4.629, 13.823], [0.643, 9.047, 7.621], [0.4, 2.81, 6.384], [0.54, 1.146, 9.897], [2.182, 4.626, 5.925], [4.134, 8.395, 11.506], [8.982, 3.515, 12.703], [7.006, 9.18, 5.211], [5.868, 2.868, 5.9], [1.496, 6.551, 7.694], [10.315, 5.756, 5.865], [2.576, 8.006, 11.239], [6.098, 8.312, 9.66], [8.16, 8.385, 6.044], [6.88, 0.767, 10.655], [8.172, 1.416, 11.342], [10.125, 0.452, 5.993], [8.85, 5.644, 6.534], [2.156, 1.504, 9.845], [0.329, 9.528, 6.083], [2.182, 8.302, 9.693], [4.987, 1.571, 7.96], [0.042, 2.272, 10.983], [2.41, 6.425, 11.464], [9.874, 1.693, 6.965], [0.167, 10.223, 10.534], [6.092, 10.181, 11.549], [2.157, 7.042, 5.186], [6.706, 7.744, 12.141], [5.714, 8.624, 11.22], [2.175, 3.87, 10.93], [9.347, 8.367, 11.934], [5.635, 9.435, 7.376], [4.702, 1.822, 6.367], [6.578, 3.609, 8.262], [3.113, 8.473, 7.238], [1.371, 5.198, 11.437], [10.147, 0.079, 13.128], [1.97, 3.516, 8.273], [2.655, 3.065, 9.634], [10.328, 1.296, 8.45], [8.047, 4.34, 6.07], [5.469, 2.706, 9.018], [7.188, 3.207, 6.792], [5.518, 9.542, 5.762], [3.208, 1.637, 21.238], [10.207, 0.166, 22.631], [1.096, 4.59, 14.923], [6.704, 1.636, 21.242], [4.953, 4.124, 23.008], [4.959, 6.565, 23.058], [4.867, 5.484, 18.872], [4.96, 9.373, 23.004], [10.14, 8.328, 17.448], [6.905, 8.422, 17.388], [6.918, 5.801, 17.327], [3.219, 9.37, 18.943], [1.365, 2.585, 15.524], [10.184, 4.438, 18.94], [10.205, 4.164, 21.051], [10.202, 6.888, 21.245], [10.213, 9.416, 21.046], [6.709, 0.591, 17.252], [1.46, 9.371, 23.002], [1.28, 7.076, 17.514], [3.205, 4.165, 21.052], [3.295, 4.352, 19.004], [10.206, 1.639, 21.244], [6.693, 4.475, 18.895], [1.462, 2.993, 19.355], [3.206, 6.886, 21.248], [8.454, 4.124, 23.006], [1.674, 5.53, 18.783], [6.71, 6.884, 21.239], [1.422, 1.879, 17.57], [8.428, 7.0, 17.887], [1.734, 6.163, 15.806], [1.46, 1.312, 23.054], [3.208, 0.166, 22.629], [5.005, 1.84, 17.527], [8.452, 6.568, 23.066], [8.482, 0.32, 19.043], [6.71, 3.125, 17.303], [8.423, 5.577, 19.36], [3.212, 9.41, 21.047], [6.706, 5.418, 22.635], [8.454, 2.754, 21.533], [5.018, 2.932, 19.341], [3.157, 3.969, 14.479], [2.915, 8.357, 17.258], [8.697, 1.488, 15.4], [6.705, 0.168, 22.633], [8.455, 8.004, 21.53], [0.928, 9.885, 15.321], [1.453, 4.12, 23.006], [8.46, 9.377, 22.998], [4.986, 8.322, 19.401], [8.457, 1.795, 17.625], [1.455, 8.002, 21.53], [3.098, 0.92, 16.46], [3.269, 3.167, 17.372], [10.056, 5.83, 17.472], [4.954, 1.317, 23.061], [4.955, 2.756, 21.533], [4.959, 8.002, 21.532], [1.45, 6.563, 23.06], [6.706, 9.414, 21.05], [10.201, 5.416, 22.636], [6.644, 9.669, 18.883], [1.409, 8.24, 19.41], [1.457, 2.754, 21.531], [3.203, 5.416, 22.638], [10.187, 3.061, 17.49], [8.454, 1.317, 23.06], [6.707, 4.162, 21.051], [10.238, 9.692, 18.893], [4.716, 0.247, 18.716], [5.047, 2.096, 15.348], [2.655, 9.632, 15.894], [6.946, 2.406, 14.842], [8.452, 8.321, 19.445], [2.915, 1.456, 13.434], [7.065, 9.636, 16.034], [9.836, 0.037, 15.05], [7.081, 4.178, 14.361], [1.596, 2.583, 12.378], [3.27, 2.254, 14.925], [8.424, 3.04, 19.325], [6.5, 4.647, 15.984], [1.604, 0.246, 18.791], [9.646, 4.691, 14.935], [8.736, 9.228, 15.165], [10.17, 0.554, 17.163], [5.384, 7.066, 17.913]]}, "run_times": ["melt and quench of 2 cells with the learned potential PET-MAD, 64 runs (161 atoms): 2,026 to 5,312 s each on 4 vCPUs (AMD EPYC, Intel Xeon).", "r²SCAN relaxation, 128 runs (161 atoms): 101 to 1,311 s each on 16 vCPUs (AMD EPYC, Intel Xeon).", "HSE06 single point, 4 runs (161 atoms): 416 to 1,036 s each on 16 vCPUs (AMD EPYC, Intel Xeon)."]}